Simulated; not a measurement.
{"formula": "Sc3S2", "space_group": "R-3m", "property": "phonon-limited electrical resistivity", "method": {"name": "An attempt at harmonic phonons and their coupling to each spin's electrons by linear response in PBEsol, without spin–orbit coupling", "program": "dft", "known_error": "It leaves out magnons and disorder of the spins, and in our tests it gave 0.24 to 0.79 times the measured resistivities of seven magnets that are ordered at 300 K, and Fe's current a polarisation of 21%, against 77% measured in a film (arXiv:2412.20531)."}, "notes": ["It's in PBEsol since we don't run r²SCAN's linear response on magnets."], "caution": "The crystal's structure or ground state is in some doubt; see the notes after the results.", "values": {"resistivity_300K_microohm_cm": null}, "structure": {"cell": {"a": 3.587, "c": 26.326}, "sites": [["Sc", "3a", 0, 0, 0], ["Sc", "6c", 0, 0, 0.2157], ["S", "6c", 0, 0, 0.392]], "relaxed_in": "r²SCAN", "starting_structure": "a calculated one from the Alexandria database"}, "ground_state": {"method": "r²SCAN", "program": "dft", "energy_above_hull_meV_per_atom": 8, "magnetic_order": "ferromagnetic"}, "notes_on_the_results": {"notes": ["No value is given. PBEsol loses its moments, so the response would be of another state than the ground state's. Either state may be the real one.", "The remaining notes are on the crystal's structure and ground state.", "DFT often gives a metal weak moments that the real one lacks, so this one's may not be real."]}, "run_times": {"this_property": ["PBEsol single point, 3 runs (10 atoms): from 4 s (49 k-points, spin-polarised) to 34 s (484 k-points, spin-polarised) on 4 vCPUs, summing to 44 s.", "PBEsol relaxation (10 atoms, 256 k-points, spin-polarised, 7 steps): 7 s on 16 vCPUs (AMD EPYC).", "Together these used 4.8 vCPU-minutes."]}}